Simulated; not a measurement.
{"formula": "Ca6AlSi2", "space_group": "Immm", "property": "Bader charges", "method": {"name": "r²SCAN, with Bader's analysis of the density", "program": "our DFT code", "known_error": "In our tests on over 100 crystals, our DFT code's and VASP's mean charges of an element differed by 0.01 e in the median, and by about 0.3 e at most, in perchlorates, where our DFT code's match a calculation with all the electrons."}, "notes": ["Sites are numbered by element in the order of the structure's list, and are given only where an element's atoms differ by 0.05 e or more.", "A Bader charge is not an oxidation state: in a salt it's usually smaller, and in an alloy it also counts how the atoms share the space.", "Our own script averages the atoms' charges, and gives any maximum of the density on a bond between two like atoms of a non-metal or metalloid to those atoms.", "Electrons between the atoms, as in an electride, count as an atom's unless the density has a maximum there."], "caution": "The crystal's structure or ground state is in some doubt; see the notes after the results.", "values": {"mean_charges_e": {"Ca": 1.23, "Al": -2.47, "Si": -2.18}, "charges_of_unlike_sites_e": {"Ca1": 1.18, "Ca2": 1.24, "Ca3": 1.28, "Al1": -1.96, "Al2": -2.99, "Si1": -2.28, "Si2": -2.09}, "mean_basin_volumes_Å3": {"Ca": 18.0, "Al": 60.3, "Si": 42.7}, "electrons_outside_the_atoms_per_formula_unit": 0.56}, "structure": {"cell": {"a": 9.876, "b": 9.907, "c": 10.819}, "sites": [["Ca", "8l", 0, 0.1935, 0.2484], ["Ca", "8m", 0.3149, 0, 0.3339], ["Ca", "8n", 0.2786, 0.1806, 0], ["Al", "2a", 0, 0, 0], ["Al", "2c", 0.5, 0.5, 0], ["Si", "4g", 0, 0.3257, 0], ["Si", "4j", 0.5, 0, 0.1119]], "relaxed_in": "r²SCAN", "starting_structure": "a calculated one from the Alexandria database"}, "ground_state": {"method": "r²SCAN", "program": "our DFT code", "energy_above_hull_meV_per_atom": 65, "magnetic_order": "ferromagnetic", "kind_of_order_is_decided_in_this_method": false}, "notes_on_the_results": {"notes": ["The density has maxima away from the nuclei, whose 0.56 electrons per formula unit belong to no atom.", "The basins leave out 4% of the cell, where the density is under 0.001 electrons per bohr³ or belongs to no atom.", "The remaining notes are on the crystal's structure and ground state.", "The magnetic order is undecided, since a rougher run with opposed spins, which are slight within the atomic spheres, ended near or below parallel spins and wasn't followed up. DFT often gives a metal weak moments that the real one lacks, so this one's may not be real."]}, "run_times": {"this_property": ["Our DFT code, r²SCAN single point with Bader charges (18 atoms, 192 k-points, spin-polarised): 51 s on 16 vCPUs (AMD EPYC)."]}}